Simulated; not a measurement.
{"formula": "Fr2LiCeCl6", "space_group": "Fm-3m", "property": "effective masses", "method": {"name": "r²SCAN+U without spin–orbit coupling or phonons, as the bare bands' conductivity masses, averaged over each edge's carriers at 300 K", "program": "The DFT code and BoltzTraP2 26.3.1"}, "notes": ["The distance to the next band is the least at one k-point, among the states within 0.1 eV of the edge.", "A density-of-states mass is that of one band with both spins which would hold as many carriers.", "Spin–orbit coupling on its heavy atoms can change the masses markedly.", "The moments are held in their order, which a real crystal may have lost at 300 K. Another order, even of nearly the same energy, can halve or double a heavy mass.", "Values are capped at 50 mₑ. A heavier mass is only rough, and the interpolation's noise can make it far too light.", "These masses can depend strongly on the U, and with the same U two codes differed by a quarter in one of our tests. Real carriers in such a crystal may hop as small polarons, which are left out.", "The remaining notes are on the crystal's structure and ground state.", "Nearly all the compounds of Fr from which the hull is built are copies of like elements' compounds, so a missing competing phase is likelier than usual.", "In our tests on UO₂, CeO₂ and CeF₃, the gap in r²SCAN+U was about 1 to 3 eV too narrow (against the measured gaps in Chen and Kaltsoyannis, J. Phys. Chem. C 126, 11426, 2022; Lukens et al., Chemical Science, 2023; and Itoh et al., Journal of Luminescence, 2009).", "r²SCAN+U can choose the wrong magnetic order, or give one to a crystal that really has none."], "caution": "Some of these results are doubtful; see the notes after them.", "structure": {"cell": {"a": 10.753}, "sites": [["Fr", "8c", 0.25, 0.25, 0.25], ["Li", "4a", 0, 0, 0], ["Ce", "4b", 0.5, 0.5, 0.5], ["Cl", "24e", 0.2438, 0, 0]], "relaxed_in": "r²SCAN+U (U = 1 eV on Ce)", "starting_structure": "a guess, made by putting other elements into another crystal's structure, with its cell estimated from like compounds, by learned potentials and a fit to DFT's volumes"}, "values": {"electron_mass_mₑ": "over 50", "electron_density_of_states_mass_mₑ": 22, "effective_density_of_conduction_states_at_300_K_per_cm3": 2.7e+21, "conduction_bottom_at": "L", "distance_to_the_next_conduction_band_of_its_spin_eV": 0.0, "distance_to_the_conduction_bottom_of_the_other_spin_eV": 0.86, "hole_mass_mₑ": "over 50", "hole_density_of_states_mass_mₑ": 25, "effective_density_of_valence_states_at_300_K_per_cm3": 3.1e+21, "valence_top_at": "W", "distance_to_the_next_valence_band_of_its_spin_eV": 2.06, "distance_to_the_valence_top_of_the_other_spin_eV": 2.08}, "ground_state": {"method": "r²SCAN+U", "program": "dft", "energy_above_hull_meV_per_atom": 0, "magnetic_order": "ferromagnetic", "kind_of_order_is_decided_in_this_method": false}, "notes_on_the_results": {"notes": ["Electrons, whose edge lies at L: 60 mₑ in all directions. Their density-of-states mass, that of one band with both spins which would hold as many carriers as all their valleys do, is 22.4 mₑ. At the edge's own wavevector, the next band of its spin lies 0.07 eV higher. Among the states within 0.1 eV of the edge, that vertical distance falls to zero. The other spin's edge lies about 0.86 eV higher.", "The valence band comes within 0.02 eV of its top at L too.", "Holes, whose edge lies at W: 12000 mₑ in all directions. Their band comes within 0.02 eV of that edge at L, where the gap counts as direct. Their density-of-states mass, that of one band with both spins which would hold as many carriers as all their valleys do, is 24.6 mₑ. At the edge's own wavevector, the next band of its spin lies 2.27 eV lower. Among the states within 0.1 eV of the edge, that vertical distance falls to about 2.06 eV. The other spin's edge lies about 2.08 eV lower.", "HSE06 puts the conduction bottom at X, so the electrons' masses may differ from these.", "HSE06 puts the valence top at X, so the holes' masses may differ from these.", "The gap of these bands, 2.15 eV, is well under HSE06's, 4.84, so their edges may be other states than the real ones, or have other shapes.", "The conduction band may be cerium's 4f, which r²SCAN misplaces.", "A check of the slopes at some points suggests that the interpolation makes the electrons about 13% too heavy.", "The remaining notes are on the crystal's structure and ground state.", "The magnetic order is undecided, since the lowest states are too close to rank with confidence. The spins lie 7.6 Å or more apart and hardly couple, so they would be paramagnetic at all but the lowest temperatures."], "on_the_method": {"known_error": "We have no test on magnets or on bands as narrow as its electrons' and holes', whose masses depend strongly on the functional and the U, and whose real carriers often hop as small polarons."}}, "run_times": {"this_property": ["r²SCAN+U single point with band energies (10 atoms, 128 k-points, bands at 16 k-points, spin-polarised): 27 s on 4 vCPUs (Intel Xeon).", "r²SCAN+U single point with band energies, 3 runs (10 atoms, 128 k-points, spin-polarised): from 23 s (bands at 38 k-points) to 69 s (bands at 320 k-points) on 16 vCPUs (Intel Xeon), summing to 2.5 min.", "BoltzTraP2, band interpolation and Boltzmann transport (10 atoms, 4 bands, 22 irreducible k-points): 6 s on 4 vCPUs (AMD EPYC).", "Together these used 42 vCPU-minutes."]}}